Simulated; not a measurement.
{"formula": "CaC2O4", "space_group": "C2/m", "property": "band gap under pressure", "method": {"name": "r²SCAN, from cells of slightly less and more volume with the shape and atoms relaxed, at 0 K", "program": "dft", "known_error": "In our tests of r²SCAN on nine mostly stiff crystals without moments, the gap's dE/d ln V was on average 1.0 eV from the measured one and its dE/dP 7 meV per GPa, though a soft crystal's error per GPa can be many times that."}, "notes": ["The remaining notes are on the crystal's structure and ground state.", "The gap in r²SCAN is typically 20 to 30% too narrow, by our tests."], "caution": "Some of these results are doubtful; see the notes after them.", "values": {"gap_slope_with_pressure_meV_per_GPa": 0.2, "gap_slope_with_log_volume_eV": -0.01, "least_direct_gap_slope_with_log_volume_eV": -0.24, "hydrostatic_bulk_modulus_GPa": 45.9}, "structure": {"cell": {"a": 9.752, "b": 7.369, "c": 6.215, "beta": 101.65}, "sites": [["Ca", "4i", 0.1789, 0, 0.9661], ["C", "4g", 0, 0.3942, 0], ["C", "4i", 0.0695, 0, 0.4559], ["O", "4i", 0.0547, 0, 0.2492], ["O", "4i", 0.182, 0, 0.5917], ["O", "8j", 0.1122, 0.3182, 0.9818]], "relaxed_in": "r²SCAN", "starting_structure": "a calculated one from the Open Quantum Materials Database"}, "ground_state": {"method": "r²SCAN", "program": "dft", "energy_above_hull_meV_per_atom": 70, "band_gap_eV": 3.6, "magnetic_order": "none"}, "notes_on_the_results": {"notes": ["With 2% less and more volume (steps of 0.02 in ln V), and the shape and atoms relaxed, the pressure changes by +0.93 and −0.90 GPa, which is a bulk modulus of 45.9 GPa. Each 1% of volume changes a by 0.20%, b by 0.36% and c by 0.29%, and the angles too.", "The r²SCAN gap changes by +2 meV when squeezed and by +2 meV when stretched, so dE/d ln V is −0.01 eV and dE/dP is 0.2 meV per GPa. The two sides differ, so that slope is rough.", "The least direct gap changes by +7 meV when squeezed and by −3 meV when stretched, so its dE/d ln V is −0.24 eV and its dE/dP is 5.3 meV per GPa. The two sides differ, so that slope is rough.", "A slope of under 1 eV in the volume is within the method's error, so even its sign is unsure."]}, "run_times": {"this_property": ["r²SCAN relaxation in a fixed cell, 9 runs (14 atoms, 180 k-points): from 9 s (2 steps) to 31 s (3 steps) on 16 vCPUs, summing to 2.8 min.", "r²SCAN single point with band energies (14 atoms, 48 k-points, bands at 71 k-points): 6 s on 16 vCPUs (AMD EPYC).", "r²SCAN single point with band energies, 2 runs (14 atoms, 45 k-points, bands at 56 k-points): 15 s each on 4 vCPUs (Intel Xeon).", "Together these used 48 vCPU-minutes."]}}